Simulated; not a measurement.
{"formula": "Ho3CuGeS7", "space_group": "P6_3", "property": "electric field gradients and quadrupole couplings", "method": {"name": "r²SCAN", "program": "our DFT code", "known_error": "In our tests on 74 crystals, 83 quadrupole couplings of various elements lay typically 10% from the measured ones, and within 25% four times in five, though small ones can be far off."}, "notes": ["The gradients are for atoms at rest. Vzz is the tensor's principal value of largest size. A coupling is the size of eQVzz/h, for the isotope's tabulated quadrupole moment Q (Stone, IAEA, INDC(NDS)-0833, 2021). A site's number counts its element's sites in the structure's order.", "Any hyperfine field from the 4f moments of Ho is left out.", "The remaining notes are on the crystal's structure and ground state.", "Ho is calculated as trivalent, with its 4f electrons held in the core, so their moment and levels are left out. Its PAW file is pslibrary's, regenerated with an added f projector that was set by agreement with VASP.", "r²SCAN puts Cu's and Ag's filled d levels too high, so such a compound's gap is typically 0.6 to 1.1 eV too narrow, and can close."], "values": {"sites": {"Ho": {"Vzz_1e21_V_per_m2": null}, "Cu": {"Vzz_1e21_V_per_m2": 9.42, "asymmetry": 0.0, "Vzz_axis": "along c", "isotope": "63Cu", "quadrupole_coupling_size_MHz": 50.1, "highest_NQR_line_MHz": 25.0}, "Ge": {"Vzz_1e21_V_per_m2": -1.71, "asymmetry": 0.0, "isotope": "73Ge", "quadrupole_coupling_size_MHz": 8.11, "highest_NQR_line_MHz": 1.35}, "S1": {"Vzz_1e21_V_per_m2": 13.9, "asymmetry": 0.0, "isotope": "33S", "quadrupole_coupling_size_MHz": 23.3, "highest_NQR_line_MHz": 11.7}, "S2": {"Vzz_1e21_V_per_m2": 13.1, "asymmetry": 0.1, "isotope": "33S", "quadrupole_coupling_size_MHz": 22.0, "highest_NQR_line_MHz": 11.0}, "S3": {"Vzz_1e21_V_per_m2": 2.76, "asymmetry": 0.7, "isotope": "33S", "quadrupole_coupling_size_MHz": 4.62, "highest_NQR_line_MHz": 2.49}}}, "structure": {"cell": {"a": 9.761, "c": 5.861}, "sites": [["Ho", "6c", 0.1385, 0.3588, 0], ["Cu", "2a", 0, 0, 0.4235], ["Ge", "2b", "1/3", "2/3", 0.5808], ["S", "2b", "1/3", "2/3", 0.2062], ["S", "6c", 0.0971, 0.5751, 0.7412], ["S", "6c", 0.1042, 0.2598, 0.4477]], "relaxed_in": "r²SCAN", "starting_structure": "a calculated one from the Materials Project"}, "ground_state": {"method": "r²SCAN", "program": "our DFT code", "energy_above_hull_meV_per_atom": 0, "magnetic_order_without_4f_moments": "none"}, "notes_on_the_results": {"notes": ["In 10²¹ V/m², Vzz comes out as −11.5 (asymmetry 0.57) at Ho. That isn't given as a value, since the 4f electrons are frozen as a round shell, which leaves out their own gradient.", "By Löwdin's projections, Cu's d orbitals hold 9.74 electrons, and dxy + dx²−y² − (dxz + dyz)/2 − dz² is −0.10, with z along the axis of Vzz. These counts move charge from anions to cations, so they compare only between sites with like neighbours, and to about 0.03 electron. A positive imbalance makes Vzz more positive, but uneven p orbitals, which aren't counted, often outweigh it."]}, "run_times": {"this_property": ["Our DFT code, r²SCAN single point with electric field gradients (24 atoms, 112 k-points): 21 s on 16 vCPUs (AMD EPYC).", "Our DFT code, r²SCAN single point (24 atoms, 112 k-points): 27 s on 16 vCPUs (AMD EPYC).", "Together these used 13 vCPU-minutes."]}}